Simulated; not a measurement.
{"formula": "Th2CuAuAl6", "space_group": "P4mm", "property": "relaxed structure and formation energy", "method": {"name": "r²SCAN", "program": "our DFT code", "known_error": "On alloys and other crystals with few anions or none in our tests, it missed measured formation enthalpies by 0.05 eV per atom and volumes by 1.5% on average. Its competing phases and elements may have used any of our builds. Put on one zero, their energies agreed within 0.13 meV per atom in nine of ten, but about one magnetic run in fifty ended in another state."}, "notes": ["A learned potential took the relaxation's first steps, and DFT finished it. No distortion of lower symmetry was looked for, except any that an order of spins or orbitals brings, so the crystal may be unstable against one.", "The values with spin–orbit coupling rest on a further run, with no atom moved. All the others leave it out. In our tests on ThN and ThTe, the coupling raised the formation energy by 0.01 eV per atom in our DFT code, but by 0.06 and 0.03 in VASP.", "The hull is built from a list of measured and predicted phases of these elements, in the same method. Most of those were relaxed by a learned potential and then loosely by DFT, which in a few left the potential's cell as it was.", "In our tests the cohesive energies of 22 transition metals missed by 0.4 eV per atom on average, and a compound carries its elements' errors in proportion.", "In our tests the cohesive energies of Th to Cm missed by up to 1 eV per atom.", "The states at the Fermi level are averaged over about 0.1 eV.", "A label such as Th1 counts that element's sites, in the structure's order.", "The formation energy is relative to fcc Th, fcc Cu, fcc Au and fcc Al.", "Our list of phases has no other structure of this formula, so none was compared.", "Thorium has no stable isotope, so this crystal is radioactive."], "values": {"formation_energy_eV_per_atom": -0.542, "energy_above_hull_meV_per_atom": 2, "cohesive_energy_eV_per_atom": 4.62, "band_gap_eV": 0.0, "states_at_fermi_level_per_eV_per_atom": 0.4, "unenhanced_sommerfeld_coefficient_mJ_per_K2_per_mol_of_atoms": 0.95, "density_g_per_cm3": 7.55, "volume_Å3_per_atom": 19.5, "magnetic_order": "none", "formation_energy_with_spin_orbit_eV_per_atom": -0.558, "band_gap_with_spin_orbit_eV": 0.0, "states_at_fermi_level_with_spin_orbit_per_eV_per_atom": 0.37, "dimensions_of_bonding": 3, "is_polar": true, "nearest_neighbours_Å": {"Cu–Al": 2.37, "Au–Al": 2.48, "Th–Al": 3.2}, "neighbours": {"Th1": "12 Al (4 at 3.21, 4 at 3.40 and 4 at 3.53 Å) and 4 Au at 3.34 Å", "Th2": "12 Al (4 at 3.20, 4 at 3.34 and 4 at 3.41 Å) and 4 Cu at 3.30 Å", "Cu": "5 Al (1 at 2.37 and 4 at 2.47 Å) and 4 Th at 3.30 Å", "Au": "5 Al (1 at 2.48 and 4 at 2.55 Å) and 4 Th at 3.34 Å", "Al1": "1 Cu at 2.37 Å, 4 Al at 2.68 Å and 4 Th at 3.20 Å", "Al2": "1 Au at 2.48 Å, 4 Al at 2.66 Å and 4 Th at 3.21 Å", "Al3": "2 Cu at 2.47 Å, 6 Al (2 at 2.66 and 4 at 3.02 Å) and 4 Th (2 at 3.34 and 2 at 3.40 Å) [distorted cuboctahedron]", "Al4": "2 Au at 2.55 Å, 6 Al (2 at 2.68 and 4 at 3.02 Å) and 4 Th (2 at 3.41 and 2 at 3.53 Å) [distorted cuboctahedron]"}, "lowest_mixture_of_other_formulas": [{"formula": "ThAuAl3", "space_group": "I4mm", "share_of_atoms": 0.5, "formation_energy_eV_per_atom": -0.62, "structure_is_by_analogy": true}, {"formula": "ThCuAl3", "space_group": "I4mm", "share_of_atoms": 0.5, "formation_energy_eV_per_atom": -0.468, "structure_is_by_analogy": true}], "energy_above_that_mixture_meV_per_atom": 2}, "structure": {"cell": {"a": 4.277, "c": 10.658}, "sites": [["Th", "1a", 0, 0, 0], ["Th", "1b", 0.5, 0.5, 0.4877], ["Cu", "1a", 0, 0, 0.3628], ["Au", "1b", 0.5, 0.5, 0.8674], ["Al", "1a", 0, 0, 0.585], ["Al", "1b", 0.5, 0.5, 0.0999], ["Al", "2c", 0.5, 0, 0.2476], ["Al", "2c", 0.5, 0, 0.7364]], "relaxed_in": "r²SCAN", "before_relaxation": {"source": "a guess, made by putting other elements into another crystal's structure, and relaxing or resizing it with learned potentials", "space_group": "P4mm", "cell": {"a": 4.301, "c": 10.52}, "sites": [["Th", "1a", 0, 0, 0], ["Th", "1b", 0.5, 0.5, 0.4889], ["Cu", "1a", 0, 0, 0.353], ["Au", "1b", 0.5, 0.5, 0.8564], ["Al", "1a", 0, 0, 0.5788], ["Al", "1b", 0.5, 0.5, 0.0917], ["Al", "2c", 0.5, 0, 0.2413], ["Al", "2c", 0.5, 0, 0.7312]]}}, "notes_on_the_results": {"notes": ["The relaxed crystal is itself among the listed phases, one built by analogy with a form of Ce₂CuAuAl₆.", "No lower state came from starting with parallel or opposed spins."]}, "run_times": {"relaxation_and_ground_state": ["The learned potential PET-MAD, first guess at the structure, which DFT may not use (10 atoms): 9 s on 4 vCPUs (AMD EPYC).", "Our DFT code, r²SCAN single point, 8 runs (10 atoms): from 14 s (196 k-points, light settings) to 38 s (192 k-points, spin-polarised, light settings) on 4 vCPUs (Intel Xeon), summing to 3.5 min.", "Our DFT code, r²SCAN single point, 4 runs (20 atoms, spin-polarised, light settings): from 18 s (98 k-points) to 26 s (96 k-points) on 16 vCPUs (Intel Xeon), summing to 88 s.", "Our DFT code, r²SCAN relaxation (10 atoms, 196 k-points, 6 steps): 46 s on 4 vCPUs (Intel Xeon).", "Our DFT code, r²SCAN single point with band energies (10 atoms, 256 k-points, bands at 115 k-points): 14 s on 16 vCPUs (Intel Xeon).", "Our DFT code, r²SCAN single point with density of states (10 atoms, 147 k-points, 1,176-point k-mesh for the density of states): 9 s on 16 vCPUs (Intel Xeon).", "Our DFT code, r²SCAN+SOC single point with density of states (10 atoms, 147 k-points, 1,176-point k-mesh for the density of states): 43 s on 16 vCPUs (Intel Xeon).", "Together these used 59 vCPU-minutes."]}}